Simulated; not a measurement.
{"formula": "Cu2CdGeTe4", "space_group": "I-42m", "property": "point defect", "of": {"defect": "Te vacancy"}, "method": {"name": "DD-RSH-CAM supercell at one k-point, with the atoms held where r²SCAN+rVV10 left them after a search in PBEsol, and corrected for its size", "program": "VASP 6.6.1, with our DFT code for the band gap and the permittivities, and pydefect 0.10.1 for the correction", "known_error": "Seven anion vacancies' levels were 0.2 eV from measured ones on average."}, "notes": ["Those differ slightly, which adds to the error of any difference between the runs, and can by itself fail a check.", "The remaining notes are on the crystal's structure and ground state.", "r²SCAN+rVV10 puts Cu's and Ag's filled d levels too high, so such a compound's gap is typically 0.6 to 1.1 eV too narrow, and can close.", "With spin–orbit coupling a gap in r²SCAN+rVV10 is usually too narrow, so it needn't be nearer the real one than the gap without."], "caution": "Some of these results are doubtful; see the notes after them.", "structure": {"cell": {"a": 6.151, "c": 11.914}, "sites": [["Cu", "4d", 0, 0.5, 0.25], ["Cd", "2a", 0, 0, 0], ["Ge", "2b", 0, 0, 0.5], ["Te", "8i", 0.2359, 0.2359, 0.3623]], "relaxed_in": "r²SCAN+rVV10", "starting_structure": "a calculated one from the Materials Project"}, "values": {"host_band_gap_eV": 0.81, "stable_charges": [0], "further_charges_may_be_stable": true, "transition_levels": []}, "ground_state": {"method": "r²SCAN+rVV10", "program": "our DFT code", "energy_above_hull_meV_per_atom": 13, "magnetic_order": "none"}, "notes_on_the_results": {"notes": ["Charges from +2 to 0 were calculated, in a supercell of 48 atoms whose images lie 11.4 Å apart. There, at one mean-value k-point, away from Γ, VASP relaxed six defect structures with PBEsol, and then, with r²SCAN+rVV10, the best at each charge that the defect held. A relaxation stops, often at its first step in the second functional, once it is predicted to gain under 4 meV more in the first or 8 meV in the second, and that gain is counted. One that runs out of steps may have up to 50 meV left. The size correction (after Kumagai and Oba) uses a static permittivity of 13.0 to 13.9 by axis, from our DFT code's perturbation theory with r²SCAN. That functional gives this crystal a direct gap of only 0.22 eV, so the permittivity is a rough one, from a coarse k-mesh that avoids the points of high symmetry.", "VASP then ran DD-RSH-CAM on one of the defect's structures and on the perfect cell, with the atoms held. Those are the states that were stable in r²SCAN or might become so, and the hybrid hasn't tested any other charge. The valence-band top is the perfect cell's highest level, moved by r²SCAN's step from its k-point to the true top, and the gap of 0.8 eV is DD-RSH-CAM's by our DFT code. Spin–orbit coupling is left out, and may narrow that gap by up to a few tenths of an eV. DD-RSH-CAM's share of exact exchange falls from 100% at short range to 7% at long range, which is the inverse of the crystal's electronic permittivity, and is half way between at 0.4 Å. In our tests DD-RSH-CAM gives Cu₂O its measured gap, but makes those of CuCl, CuBr and CuI 0.5 to 0.8 eV too wide.", "The defect is neutral at every Fermi level, with no level found in the gap. No positive state was found to be stable in the gap. No negative state was found to be stable in the gap.", "Counting from the valence-band top, the study from r²SCAN+rVV10's energies, in HSE06's gap of 0.7 eV, has no level in the gap.", "At a charge of 0, its 2 nearest Cu (at first 2.56 Å away) move about 0.55 Å outwards, its nearest Ge (at first 2.63 Å away) moves about 0.55 Å inwards, and its nearest Cd (at first 2.82 Å away) moves about 0.55 Å outwards.", "No run was made at a negative charge, since the search stops where PBEsol shows no level of the defect's own for more electrons, so such a state isn't ruled out."]}, "run_times": {"this_property": ["Our DFT code, r²SCAN DFPT permittivity and Born charges with their ground state (8 atoms, 200 k-points, 10×10×10 k-mesh for the density and further k-points of its own for the field's response): 52 s on 16 vCPUs (AMD EPYC).", "Our DFT code, RPA@r²SCAN dielectric matrix at one q-point with its ground state (8 atoms, 4 k-points, 940 empty bands, 150 eV screening cutoff): 16 s on 16 vCPUs (AMD EPYC).", "Our DFT code, DD-RSH-CAM single point, 2 runs (8 atoms, 75 k-points): 53 s each on 16 vCPUs (AMD EPYC).", "Our DFT code, DD-RSH-CAM's screened stand-in single point with band energies, 2 runs (8 atoms, 75 k-points): 64 s (bands at 1 k-point) and 87 s (bands at 3 k-points) on 16 vCPUs (AMD EPYC).", "Our DFT code, r²SCAN single point, 2 runs (8 atoms): 18 s (75 k-points) and 19 s (200 k-points) on 4 vCPUs (Intel Xeon).", "Our DFT code, r²SCAN single point with band energies, 5 runs (8 atoms): from 10 s (5×5×5 k-mesh, bands at 7 k-points) to 24 s (75 k-points, bands at 4 k-points) on 4 vCPUs, summing to 88 s.", "Our DFT code, HSE06 single point with band energies, 2 runs (8 atoms, 75 k-points): 49 s (bands at 3 k-points) and 61 s (bands at 1 k-point) on 16 vCPUs.", "Our DFT code, HSE06 single point (8 atoms, 75 k-points): 29 s on 16 vCPUs (AMD EPYC).", "Our DFT code, r²SCAN DFPT permittivity and Born charges with their ground state (8 atoms, 32 k-points): 5.6 min on 4 vCPUs (AMD EPYC 9R45).", "Our DFT code, r²SCAN DFPT Γ-point phonons with their ground state (8 atoms, 32 k-points): 66 min on 4 vCPUs (AMD EPYC 7R43).", "pydefect, finite-size charge corrections, 3 runs: 2 s each on 4 vCPUs, summing to 6 s.", "Its runs, timed or not, include those on the perfect crystal, and the semilocal search for the defect's structures."]}}